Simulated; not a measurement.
{"formula": "MgTe2O5", "space_group": "Pbcn", "property": "electric field gradients and quadrupole couplings", "method": {"name": "r²SCAN", "program": "dft", "known_error": "In our tests on 74 crystals, 83 quadrupole couplings of various elements lay typically 10% from the measured ones, and within 25% four times in five, though small ones can be far off."}, "notes": ["The gradients are for atoms at rest. Vzz is the tensor's principal value of largest size. A coupling is the size of eQVzz/h, for the isotope's tabulated quadrupole moment Q (Stone, IAEA, INDC(NDS)-0833, 2021). A site's number counts its element's sites in the structure's order.", "Spin–orbit coupling is left out, which can move the gradients at and beside Te. In our tests it moved some heavy elements' by next to nothing, and Bi's in Bi₂Se₃ by over half.", "The remaining notes are on the crystal's structure and ground state.", "The gap in r²SCAN is typically 20 to 30% too narrow, by our tests."], "structure": {"cell": {"a": 7.291, "b": 10.697, "c": 5.988}, "sites": [["Mg", "4c", 0, 0.0574, 0.25], ["Te", "8d", 0.1347, 0.3455, 0.009], ["O", "4c", 0, 0.4372, 0.25], ["O", "8d", 0.1485, 0.066, 0.5504], ["O", "8d", 0.1897, 0.2051, 0.1832]], "relaxed_in": "r²SCAN", "starting_structure": "a measured one from the Crystallography Open Database"}, "values": {"sites": {"Mg": {"Vzz_1e21_V_per_m2": -0.55, "asymmetry": 0.15, "Vzz_axis": "at 68° to its shortest bond (to O)", "isotope": "25Mg", "quadrupole_coupling_size_MHz": 2.63, "highest_NQR_line_MHz": 0.784}, "Te": {"Vzz_1e21_V_per_m2": -48.9, "asymmetry": 0.53}, "O1": {"Vzz_1e21_V_per_m2": 9.91, "asymmetry": 0.78, "isotope": "17O", "quadrupole_coupling_size_MHz": 6.13, "highest_NQR_line_MHz": 1.68}, "O2": {"Vzz_1e21_V_per_m2": 11.7, "asymmetry": 0.1, "isotope": "17O", "quadrupole_coupling_size_MHz": 7.24, "highest_NQR_line_MHz": 2.17}, "O3": {"Vzz_1e21_V_per_m2": 11.0, "asymmetry": 0.25, "isotope": "17O", "quadrupole_coupling_size_MHz": 6.82, "highest_NQR_line_MHz": 2.02}}}, "ground_state": {"method": "r²SCAN", "program": "dft", "energy_above_hull_meV_per_atom": 10, "magnetic_order": "none"}, "run_times": {"this_property": ["r²SCAN single point with electric field gradients (32 atoms, 80 k-points): 15 s on 16 vCPUs (AMD EPYC)."]}}